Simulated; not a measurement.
{"formula": "LaTa3O9", "space_group": "Pnma", "property": "vacancy", "of": {"defect": "O vacancy", "site": ["O", "8d", 0.0271, 0.0327, 0.1565], "charge": 0}, "method": {"name": "r²SCAN supercell, relaxed in a fixed cell", "program": "dft", "known_error": "In 25 pure metals the vacancy's energy was 0.3 eV from the measured one on average and up to 1.1 eV off, and O's in twelve oxides 0.8 eV and up to 1.9; no alloy or metallic compound was checked, and of magnetic compounds only two oxides, whose O vacancies were 0.3 and 0.9 eV too high."}, "notes": ["It is in a supercell of 104 atoms that repeats every 10.1 Å.", "In the compound the chemical potential of O is at most its element's, and wherever it is lower, the vacancy costs less by as much.", "Only the neutral defect was calculated, though in a crystal with a gap a charged one may cost less.", "An element's sites are numbered in the order in which the structure lists them.", "The values leave out spin–orbit coupling.", "The remaining notes are on the crystal's structure and ground state.", "In a wide-gap oxide of Ti, V, Nb, Ta, Mo or W, the gap in r²SCAN is typically 0 to 15% below the measured edge of absorption, by our tests."], "structure": {"cell": {"a": 6.589, "b": 7.685, "c": 12.528}, "sites": [["La", "4c", 0.0486, 0.25, 0.5231], ["Ta", "4a", 0, 0, 0], ["Ta", "8d", 0.2188, 0.0022, 0.2836], ["O", "4c", 0.1918, 0.25, 0.3186], ["O", "4c", 0.2938, 0.25, 0.7959], ["O", "4c", 0.4364, 0.25, 0.5204], ["O", "8d", 0.0271, 0.0327, 0.1565], ["O", "8d", 0.0899, 0.017, 0.6657], ["O", "8d", 0.2165, 0.5278, 0.4568]], "relaxed_in": "r²SCAN", "starting_structure": "a measured one from the Crystallography Open Database"}, "values": {"formation_energy_with_its_atom_put_in_its_element_eV": 5.12, "the_same_with_no_atom_moved_eV": 6.22, "element_as": "O₂ molecules", "change_of_net_moment_muB": 0.0}, "ground_state": {"method": "r²SCAN", "program": "dft", "energy_above_hull_meV_per_atom": 0, "magnetic_order": "none"}, "notes_on_the_results": {"notes": ["Of the sites that DFT relaxed, the cheapest is O4.", "Relaxing moves the nearest atoms: 3 Ta by between 0.40 Å inwards and 0.03 Å outwards. The distances that shorten by 0.4 Å or more, to under 3.6 Å, are 1 O–Ta from 3.41 to 2.04 Å, 1 Ta–Ta from 3.83 to 3.25 Å, 1 O–O from 2.77 to 2.36 Å, 1 O–O from 3.43 to 2.84 Å and 1 O–O from 4.40 to 3.16 Å. One further O atom moves by 1.0 Å.", "The crystal's gap in r²SCAN is 3.30 eV, and the vacancy leaves 2.0 electrons in it, about 1.8 eV above the valence band.", "A learned potential (PET-OMat) gave DFT its first guesses. It also pushed the atoms around this vacancy to look for other minima, and the lowest that it reached in that way led DFT to a higher form. DFT also started from the undistorted crystal, and that gave the form that counts. Also relaxed: O5 from the undistorted crystal, 0.48 eV higher (its largest move is O's 0.61 Å, its shortest new contact is O–O at 3.08 Å and its highest filled level lies about 2.7 eV above the valence band); O4 from a pushed guess, 0.76 eV higher (its largest move is O's 1.66 Å, its shortest new contact is O–Ta at 2.01 Å and its highest filled level lies about 3.2 eV above the valence band); O5 from its first guess, 0.76 eV higher (its largest move is O's 0.95 Å, its shortest new contact is O–O at 2.59 Å and its highest filled level lies about 3.2 eV above the valence band); O2 from the undistorted crystal, 1.32 eV higher; O2 from its first guess, 1.59 eV higher. Further sites were relaxed only with that potential, which can't rule out O3, O6 and O1."]}, "run_times": {"this_property": ["The learned potential PET-OMat, relaxations of a supercell with a vacancy (103 atoms, 6 defect positions): 3.3 min on 16 vCPUs (AMD EPYC).", "r²SCAN relaxation in a fixed cell, 9 runs (4 k-points): from 36 s (103 atoms, 6 steps) to 1.8 min (103 atoms, 17 steps) on 16 vCPUs (AMD EPYC), summing to 9.3 min.", "r²SCAN single point, 20 runs: from 16 s (52 atoms, 32 k-points) to 68 s (103 atoms, 16 k-points) on 16 vCPUs (AMD EPYC), summing to 13 min.", "r²SCAN single point (52 atoms, 8 k-points): 23 s on 4 vCPUs (AMD EPYC).", "Together these used 6.8 vCPU-hours.", "Its runs, timed or not, include those on the perfect crystal, but not any shared ones behind its element's energy."]}}